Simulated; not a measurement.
{"formula": "ThCo2Ge2", "space_group": "I4/mmm", "property": "electric field gradients and quadrupole couplings", "method": {"name": "r²SCAN", "program": "dft", "known_error": "In our tests on 74 crystals, none a known magnet or with a U, 83 quadrupole couplings lay typically 10% from the measured ones, but small ones can be far off, and in four salts with nearly degenerate d orbitals Fe's Mössbauer splittings were mostly 1.6 to 3 times too large."}, "notes": ["The gradients are for atoms at rest. Vzz is the tensor's principal value of largest size. A coupling is the size of eQVzz/h, for the isotope's tabulated quadrupole moment Q (Stone, IAEA, INDC(NDS)-0833, 2021).", "Spin–orbit coupling is left out, which can move the gradients at and beside Th. In our tests it moved some heavy elements' by next to nothing, and Bi's in Bi₂Se₃ by over half.", "We haven't compared a gradient at Th with measurement, so the known error doesn't cover it.", "The gradients are those of the magnetic state, whose order, uneven filling of the orbitals or slight distortion can give a site a gradient or an asymmetry that the structure's symmetry forbids. Where it makes a site's atoms differ, the largest is given. An NQR line leaves out the hyperfine field of that order, which would split it.", "The remaining notes are on the crystal's structure and ground state.", "r²SCAN can give a metal moments that are too large, or that the real one lacks, and can choose the wrong order."], "caution": "Some of these results are doubtful; see the notes after them.", "values": {"sites": {"Th": {"Vzz_1e21_V_per_m2": -13.9, "asymmetry": 0.0, "isotope": "229Th", "quadrupole_coupling_size_MHz": 1042, "highest_NQR_line_MHz": 313}, "Co": {"Vzz_1e21_V_per_m2": -3.13, "asymmetry": 0.0, "Vzz_axis": "along c", "isotope": "59Co", "quadrupole_coupling_size_MHz": 31.8, "highest_NQR_line_MHz": 6.82}, "Ge": {"Vzz_1e21_V_per_m2": 8.7, "asymmetry": 0.0, "isotope": "73Ge", "quadrupole_coupling_size_MHz": 41.2, "highest_NQR_line_MHz": 6.87}}}, "structure": {"cell": {"a": 4.163, "c": 9.624}, "sites": [["Th", "2a", 0, 0, 0], ["Co", "4d", 0, 0.5, 0.25], ["Ge", "4e", 0, 0, 0.3638]], "relaxed_in": "r²SCAN", "starting_structure": "a calculated one from the Materials Project"}, "ground_state": {"method": "r²SCAN", "program": "dft", "energy_above_hull_meV_per_atom": 0, "magnetic_order": "ferromagnetic"}, "notes_on_the_results": {"notes": ["By Löwdin's projections, Co's d orbitals hold 7.94 electrons, and dxy + dx²−y² − (dxz + dyz)/2 − dz² is −0.14, with z along the axis of Vzz. These counts move charge from anions to cations, so they compare only between sites with like neighbours, and to about 0.03 electron. A positive imbalance makes Vzz more positive, but uneven p orbitals, which aren't counted, often outweigh it.", "At Th and Ge, a coarser mesh of k-points may change the gradient by up to a quarter, or by 0.04 × 10²¹ V/m² where it is small.", "The remaining notes are on the crystal's structure and ground state.", "Learned potentials relaxed some other structures of this formula and put them higher, and DFT didn't calculate them, so one may still be lower."]}, "run_times": {"this_property": ["r²SCAN single point with electric field gradients (5 atoms, 4,800 k-points, spin-polarised): 51 s on 16 vCPUs (AMD EPYC).", "r²SCAN single point with electric field gradients (5 atoms, 2,304 k-points, spin-polarised): 73 s on 4 vCPUs (AMD EPYC).", "r²SCAN single point (5 atoms, 1,152 k-points, spin-polarised): 59 s on 4 vCPUs (AMD EPYC).", "Together these used 22 vCPU-minutes."]}}